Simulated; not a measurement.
{"formula": "Y2In", "space_group": "Pnma", "property": "magnetic ground state among collinear orders", "method": {"name": "r²SCAN", "program": "dft", "known_error": "On metals with no moment on V to Ni or in an f shell in our tests, it told rightly whether a magnet has a net moment or is an antiferromagnet in 4 of 7, gave moments to 7 of 18 that have no magnetic order, and made weak magnets' moments several times too large. Its competing phases and elements may have used any of our builds. Put on one zero, their energies agreed within 0.13 meV per atom in nine of ten, but about one magnetic run in fifty ended in another state."}, "notes": ["The moments are spins alone, and a site's is that within a sphere whose radius is about 0.4 of its atom's shortest bond.", "A label such as Y1 counts that element's sites, in the structure's order.", "The polarisation is averaged over about 0.1 eV."], "caution": "Some of these results are doubtful; see the notes after them.", "values": {"magnetic_order": "ferromagnetic", "kind_of_order_is_decided_in_this_method": true, "net_moment_μB_per_formula_unit": 0.87, "magnetisation_T": 0.12, "site_moments_μB": {"Y1": 0.25, "Y2": 0.18, "In": -0.03}, "spin_polarisation_at_fermi_level_percent": 45, "list_of_orders": [{"order": "parallel spins", "energy_meV_per_magnetic_atom": 0}, {"order": "no moments", "energy_meV_per_magnetic_atom": 5.6}]}, "structure": {"cell": {"a": 6.835, "b": 5.114, "c": 9.91}, "sites": [["Y", "4c", 0.0424, 0.25, 0.2043], ["Y", "4c", 0.1723, 0.25, 0.5659], ["In", "4c", 0.2095, 0.25, 0.8863]], "relaxed_in": "r²SCAN", "starting_structure": "a calculated one from the Open Quantum Materials Database"}, "ground_state": {"method": "r²SCAN", "program": "dft", "energy_above_hull_meV_per_atom": 9}, "notes_on_the_results": {"notes": ["By their coarse meshes of k-points, the list's energies can be several meV off.", "The crystal lies 9 meV per atom above another structure of this formula, a measured one (COD 1539401) in space group P6_3/mmc.", "DFT often gives a metal weak moments that the real one lacks, so this one's may not be real.", "This is the lowest state found from 17 collinear starts. The list's distances and energies, per Y, are from rougher runs with fewer k-points, on the structure relaxed from parallel spins. With the two compared states relaxed and with the full k-points, the best other state lies 4.8 meV per Y higher."]}}